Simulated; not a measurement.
{"formula": "Sc6InP2Se3", "space_group": "C2/m", "property": "Bader charges", "method": {"name": "r²SCAN, with Bader's analysis of the density", "program": "our DFT code", "known_error": "In our tests on over 100 crystals, our DFT code's and VASP's mean charges of an element differed by 0.01 e in the median, and by about 0.3 e at most, in perchlorates, where our DFT code's match a calculation with all the electrons."}, "notes": ["Sites are numbered by element in the order of the structure's list, and are given only where an element's atoms differ by 0.05 e or more.", "A Bader charge is not an oxidation state: in a salt it's usually smaller, and in an alloy it also counts how the atoms share the space.", "Our own script averages the atoms' charges, and gives any maximum of the density on a bond between two like atoms of a non-metal or metalloid to those atoms.", "Electrons between the atoms, as in an electride, count as an atom's unless the density has a maximum there."], "structure": {"cell": {"a": 16.978, "b": 3.802, "c": 7.91, "beta": 103.79}, "sites": [["Sc", "4i", 0.1713, 0, 0.1047], ["Sc", "4i", 0.1741, 0, 0.5706], ["Sc", "4i", 0.4943, 0, 0.7344], ["In", "2a", 0, 0, 0], ["P", "4i", 0.3322, 0, 0.6634], ["Se", "2c", 0, 0, 0.5], ["Se", "4i", 0.3341, 0, 0.1695]], "relaxed_in": "r²SCAN", "starting_structure": "a calculated one from the Alexandria database"}, "values": {"mean_charges_e": {"Sc": 1.62, "In": -1.54, "P": -1.92, "Se": -1.44}, "charges_of_unlike_sites_e": {"Sc1": 1.63, "Sc2": 1.67, "Sc3": 1.55}, "mean_basin_volumes_Å3": {"Sc": 11.4, "In": 33.1, "P": 28.4, "Se": 29.8}}, "ground_state": {"method": "r²SCAN", "program": "our DFT code", "energy_above_hull_meV_per_atom": 92, "magnetic_order": "none"}, "run_times": {"this_property": ["Our DFT code, r²SCAN single point with Bader charges (12 atoms, 405 k-points): 18 s on 16 vCPUs (Intel Xeon)."]}}